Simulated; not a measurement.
{"formula": "ScPtSn", "space_group": "P-62c", "property": "orbital make-up of the electronic states", "method": {"name": "r²SCAN, with Löwdin's projections of the states", "program": "our DFT code", "known_error": "In our tests on 61 crystals, our DFT code and VASP agreed within 0.05 eV on a centre and 1 point on a share nine times in ten, but another choice of orbitals often changes a share by 10 to 60% of itself, and typically moves a centre by 0.1 eV, or by 0.3 for an early metal's d and 0.7 for a metal's p."}, "notes": ["Our DFT code projects the states on free atoms' orbitals, made orthogonal by Löwdin's method, and our own script averages over energy, so counts and shares are approximate.", "A shell's centre is the mean energy of the middle 80% of its filled states, over all its element's atoms, and its marks are the means around their 10% and 90% points. Its count includes its share of the bonds, so a formally empty shell has one too.", "Energies are from the Fermi level, and states are counted down to −12 eV, or −17 for Sc 3d, Sn 5s and Sn 5p. A shell may have gaps between its marks, so its centre is a mean and needn't be a level. Weight in a distant band can pull a mark far out, and the centre too.", "Densities of states are of both spins, and are converged to about 5%, except beside narrow peaks and in dips. Those at the Fermi level are averaged over about 0.1 eV, so beside a steep edge they take in its tail.", "The rest of the states lies in shells that aren't named, such as most elements' outer s, or in no orbital, as between the atoms. Most metals' empty p shells aren't projected on, so their neighbours' counts and shares take in part of that weight.", "The d shell of Sc is wide enough to take in part of the neighbours' states, so its weight in the filled states and at the Fermi level can be too high.", "These states are calculated without spin–orbit coupling, which would split Pt 5d and Sn 5p.", "The remaining notes are on the crystal's structure and ground state.", "A real form can lie above another if it is made at high pressure or temperature. DFT can also misrank two forms, as r²SCAN puts rutile above anatase, and hcp Co above bcc."], "values": {"filled_shells": {"Sc 3d": {"electrons_per_atom": 1.8, "centre_eV": -2.36, "lower_mark_eV": -6.0, "upper_mark_eV": -0.3}, "Pt 5d": {"electrons_per_atom": 9.0, "centre_eV": -3.86, "lower_mark_eV": -5.2, "upper_mark_eV": -2.3}, "Sn 5s": {"electrons_per_atom": 1.4, "centre_eV": -8.17, "lower_mark_eV": -10.1, "upper_mark_eV": -2.9}, "Sn 5p": {"electrons_per_atom": 3.0, "centre_eV": -3.51, "lower_mark_eV": -6.5, "upper_mark_eV": -0.8}}, "states_at_the_fermi_level_per_eV_per_atom": 0.43, "mean_states_per_eV_per_atom_in_ranges_from_the_fermi_level": {"−1.5 to 0 eV": 0.48, "−0.3 to 0 eV": 0.36, "0 to 0.3 eV": 0.27, "0 to 1.5 eV": 0.56}, "shares_at_the_fermi_level_percent": {"Sc 3d": 45, "Sn 5p": 22, "Pt 5d": 14, "Sn 5s": 3, "the rest": 16}, "states_at_the_fermi_level_per_eV_per_atom_of_its_element": {"Sc 3d": 0.59, "Pt 5d": 0.19, "Sn 5s": 0.037, "Sn 5p": 0.28}}, "structure": {"cell": {"a": 7.414, "c": 7.357}, "sites": [["Sc", "6h", 0.0181, 0.4041, 0.25], ["Pt", "2b", 0, 0, 0.25], ["Pt", "4f", "1/3", "2/3", 0.5377], ["Sn", "6g", 0.7264, 0, 0]], "relaxed_in": "r²SCAN", "starting_structure": "a measured one from the Crystallography Open Database"}, "ground_state": {"method": "r²SCAN", "program": "our DFT code", "energy_above_hull_meV_per_atom": 28, "magnetic_order": "none"}, "notes_on_the_results": {"notes": ["Within 1.5 eV of the Fermi level the density of states, per eV and atom and averaged over about 0.1 eV, is highest (1.06) at +1.00 eV. Within 1.5 eV of the Fermi level it is lowest (0.055) at +0.55 eV.", "The remaining notes are on the crystal's structure and ground state.", "The crystal lies 28 meV per atom above another structure of this formula, one from OQMD in space group F-43m."]}, "run_times": {"this_property": ["Our DFT code, r²SCAN single point with density of states (18 atoms, 180 k-points, 900-point k-mesh for the density of states): 56 s on 16 vCPUs (AMD EPYC)."]}}